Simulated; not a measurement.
{"material": "amorphous Hf₉₂Si₈ oxynitride with 48% N", "family": "amorphous high-κ oxides", "design": {"base": "Hf", "second": "Si", "second_percent": 8, "third": null, "third_percent": 0, "fourth": null, "fourth_percent": 0, "nitrogen": 48}, "nominal_atomic_percent": {"Hf": 35.21, "N": 29.63, "O": 32.1, "Si": 3.06}, "method": "The learned potential PET-MAD-S 1.6 cooled 6 melts of about 102 atoms (starting temperature 4300 to 4500 K) at 97 to 300 K/ps, with its pressure corrected to DFT's, to 45% of their starting temperature, and then to 300 K in a few ps. r²SCAN+rVV10 then relaxed each glass's atoms and volume at 0 K. Springs kept the hot anions from pairing. So fast a quench leaves more disorder than a real glass has, and the composition may really crystallise or unmix. VASP then calculated the cells in r²SCAN+rVV10 at one k-point, without spin. A cell counts as relaxed if no force is over 0.15 eV/Å. A learned potential proposes how the ions follow a strain or a field, and directions in which it slides are pinned. That can leave one cell's modulus a fifth too high. The moduli are Voigt's averages, an upper bound. Neighbours are counted within 1.32 times the cation's usual distance to its three nearest anions, and their means are over the cations. The mean bond length averages each kind of bond's median. The formation energy is from the elements' crystals and molecules, whose runs had their own cutoff and k-meshes, with no correction. The electrons' responses are plain r²SCAN's. The spectrum is of independent electrons on a finer mesh, with the empty bands raised by HSE06's shift. Tauc's line is fitted where α is 30,000 to 200,000 per cm, and no gap is given where it ends well below the cells' lowest transitions. The index is at 633 nm, from ε∞ in a finite field, with that spectrum's dispersion.", "check_against_measurements": {"summary": "Against measurements on dense films and bulk glasses of oxides and oxynitrides, this method's mean error, and its root-mean-square error in a change, were: density 1% low and 5% (45 cases); Young's modulus 18% low and 21% (29 cases); index 1% high and 3% (34 cases); dielectric constant κ 3% low and 37% (76 cases); Tauc gap 13% low and 23% (31 cases, and 1 with no value). Over amorphous materials of all sorts, they were 1% high and 2% for 50 bond lengths, and 1% high and 13% for 53 coordination numbers. No formation energy or thermal conductivity was compared.", "properties": {"density": {"bar": "met", "least_change_taken_as_resolved": "12%"}, "Young's modulus": {"bar": "missed, with an error in a change of 21% (23% among films), against a bar of 11% and 64% for predicting no change", "least_change_taken_as_resolved": "26%"}, "refractive index": {"bar": "missed, with an error in a change of 4.1% among films, against a bar of 3.5% and 19% for predicting no change", "least_change_taken_as_resolved": "7%"}, "dielectric constant κ": {"bar": "missed, with an error in a change of 37% (45% among films), against a bar of 15% and 90% for predicting no change", "least_change_taken_as_resolved": "57%"}, "Tauc gap": {"bar": "missed, with an error in a change of 23%, against a bar of 9% and 39% for predicting no change", "least_change_taken_as_resolved": "26%"}, "mean bond length": {"bar": "missed, with an error in a change of 2.7% among films, against a bar of 2% and 22% for predicting no change", "least_change_taken_as_resolved": "4%"}, "mean coordination number": {"bar": "missed, with an error in a change of 13% (15% among films), against a bar of 10% and 69% for predicting no change", "least_change_taken_as_resolved": "17%"}}}, "density_g_per_cm3": {"mean": 9.719, "standard_error": 0.063, "cells": 6}, "youngs_modulus_gpa": {"mean": 173.241, "standard_error": 5.16, "cells": 6}, "refractive_index": {"mean": 2.448, "standard_error": 0.008, "cells": 4}, "static_dielectric_constant": {"mean": 24.486, "standard_error": 0.824, "cells": 4}, "tauc_gap_ev": {"mean": 3.262, "standard_error": 0.054, "cells": 4}, "mean_coordination": {"mean": 5.91, "standard_error": 0.027, "cells": 6}, "mean_bond_length_angstrom": {"mean": 2.122, "standard_error": 0.002, "cells": 6}, "formation_energy_ev_per_atom": {"mean": -2.674, "standard_error": 0.012, "cells": 6}, "reuss_lower_bound_on_youngs_modulus_gpa": 162.008, "neighbours": {"Hf": {"N": {"number": 3.023, "median_distance_angstrom": 2.14}, "O": {"number": 3.047, "median_distance_angstrom": 2.149}}, "N": {"Hf": {"number": 3.611, "median_distance_angstrom": 2.14}, "Si": {"number": 0.272, "median_distance_angstrom": 1.724}}, "O": {"Hf": {"number": 3.342, "median_distance_angstrom": 2.149}, "Si": {"number": 0.117, "median_distance_angstrom": 1.658}}, "Si": {"N": {"number": 2.722, "median_distance_angstrom": 1.724}, "O": {"number": 1.278, "median_distance_angstrom": 1.658}}}, "spectrum": {"note": "Near and below the gap it includes the defect states that so fast a quench leaves.", "photon_energy_ev": [2.3, 2.8, 3.3, 3.8, 4.3, 4.8, 5.3, 5.8, 6.3], "epsilon_2": [0.0, 0.0, 0.026, 0.571, 1.633, 2.912, 4.205, 5.325, 5.78]}, "notes_on_the_results": {"remarks": ["2 of the 6 melts showed Bragg peaks at first, and ended amorphous only when cooled again, faster.", "HSE06's highest filled and lowest empty levels at Γ, which may be a defect's, lie 3.73, 3.32, 3.23, 3.40 eV apart in the cells. It puts the six levels on each side of the gap 0.80 eV further apart, on average, than r²SCAN does.", "Tauc's line is fitted to the cells' mean r²SCAN spectrum of independent electrons, raised by that much, where α is 30,000 to 200,000 cm⁻¹. α first reaches 10,000 cm⁻¹ at 3.60 eV and 100,000 cm⁻¹ at 4.20 eV.", "The cells' own indices are 2.472, 2.447, 2.440, 2.434, and those cells' mean density is 9.777 g/cm³."]}, "run_times": ["melt and quench on the learned potential PET-MAD-S 1.6 (with VASP's single points, to correct its pressure), 6 runs (99 to 102 atoms): 6,364 to 9,422 s each on 4 vCPUs (AMD EPYC).", "r²SCAN+rVV10 relaxation in VASP, 6 runs (99 to 102 atoms): 285 to 1,475 s each on 16 vCPUs (AMD EPYC, Intel Xeon).", "r²SCAN response to a field in VASP, 4 runs (99 to 102 atoms): 1,009 to 1,511 s each on 16 vCPUs (AMD EPYC, Intel Xeon).", "r²SCAN+rVV10 force constants in VASP, 4 runs (99 to 102 atoms): 300 to 882 s each on 16 vCPUs (AMD EPYC).", "r²SCAN+rVV10 elastic constants in VASP, 6 runs (99 to 102 atoms): 784 to 1,303 s each on 16 vCPUs (AMD EPYC, Intel Xeon).", "HSE06 levels in VASP, 4 runs (99 to 102 atoms): 201 to 398 s each on 16 vCPUs (AMD EPYC, Intel Xeon).", "r²SCAN optical spectrum in VASP, 4 runs (99 to 102 atoms): 386 to 637 s each on 16 vCPUs (AMD EPYC, Intel Xeon)."]}